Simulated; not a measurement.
{"series": "Permittivity and gap: perovskite BaTiO₃ with 1 Mg for Ti and 2 M for Ti in 8 formula units, in the lowest arrangement found, stress-free", "what_changes": "M", "about": "These values are gathered from the members' own records, and the series may have further members that aren't given here. A pair of members is compared in the methods that have both. The methods disagree on it if two put it in opposite orders, each by more than any stated margin, and it's otherwise too close to tell if one is within that margin. Signs are counted likewise. A percentage is null where the mean size is within the margin. Agreement between methods doesn't show that they're right.", "quantities": [{"quantity": "1000 over the mean static permittivity", "methods_and_checks": ["DFT in VASP at 0 K, in small ordered cells, from structures that the learned potential PET-MAD proposed. Each functional has its own relaxations. A ferroelectric cell's permittivity is that of one frozen domain. So a dopant or strain that makes it more polar can lower it here, and yet raise it at room temperature, by bringing the Curie point nearer. No such permittivity has a check against measurements. Of the checks against measurements that bear on such cells, r²SCAN+rVV10 passed 2 and missed 3, as the members' records say. It missed the check of changes with doping and alloying. A doped cell is one arrangement in one shape of cell, either of which can decide the sign of a change."], "members": [{"member": "Nb", "note": "As the cell repeats, its added Mg and Nb atoms form endless sheets of sites under 4 Å apart. By formal charges, its ions' shifts give a polarisation in µC/cm² of 16.9 in r²SCAN+rVV10, 16.8 in PBEsol and 12.3 in the LDA. Its own record lists a doubt.", "r²SCAN+rVV10": 14.8, "PBEsol": 14.0, "LDA": 11.3}, {"member": "Ta", "note": "As the cell repeats, its added Mg and Ta atoms form endless sheets of sites under 4 Å apart. By formal charges, its ions' shifts give a polarisation in µC/cm² of 14.7 in r²SCAN+rVV10, 14.7 in PBEsol and 11.2 in the LDA. Its own record lists a doubt.", "r²SCAN+rVV10": 16.2, "PBEsol": 14.9, "LDA": 14.0}], "agreement": {"margin": 0.4, "all methods": {"on_each_member's_sign": {"agree": 2, "disagree": 0}, "on_each_pair's_order": {"agree": 1, "disagree": 0}}, "PBEsol against r²SCAN+rVV10": {"on_each_member's_sign": {"agree": 2, "disagree": 0}, "on_each_pair's_order": {"agree": 1, "disagree": 0}, "mean_difference": -1.05, "mean_absolute_difference_as_percent_of_the_mean_size": 6.8, "mean_absolute_difference_in_changes_between_members_as_percent_of_their_mean_size": 35.7}, "LDA against r²SCAN+rVV10": {"on_each_member's_sign": {"agree": 2, "disagree": 0}, "on_each_pair's_order": {"agree": 1, "disagree": 0}, "mean_difference": -2.85, "mean_absolute_difference_as_percent_of_the_mean_size": 18.4, "mean_absolute_difference_in_changes_between_members_as_percent_of_their_mean_size": 92.9}}}, {"quantity": "the permittivity between fields of ±1 MV/cm along the most polarisable axis", "methods_and_checks": ["DFT in VASP at 0 K, in small ordered cells, from structures that the learned potential PET-MAD proposed. Each functional has its own relaxations. Of the checks against measurements that bear on such cells, r²SCAN+rVV10 passed none and missed 1, as the members' records say. A doped cell is one arrangement in one shape of cell, either of which can decide the sign of a change."], "members": [{"member": "Nb", "note": "As the cell repeats, its added Mg and Nb atoms form endless sheets of sites under 4 Å apart. Its own record lists a doubt.", "r²SCAN+rVV10": 98.4, "PBEsol": 99.3, "LDA": 82.2}, {"member": "Ta", "note": "As the cell repeats, its added Mg and Ta atoms form endless sheets of sites under 4 Å apart. Its own record lists a doubt.", "r²SCAN+rVV10": 64.4, "PBEsol": 68.0, "LDA": 59.8}], "agreement": {"margin": 2.5, "all methods": {"on_each_member's_sign": {"agree": 2, "disagree": 0}, "on_each_pair's_order": {"agree": 1, "disagree": 0}}, "PBEsol against r²SCAN+rVV10": {"on_each_member's_sign": {"agree": 2, "disagree": 0}, "on_each_pair's_order": {"agree": 1, "disagree": 0}, "mean_difference": 2.25, "mean_absolute_difference_as_percent_of_the_mean_size": 2.8, "mean_absolute_difference_in_changes_between_members_as_percent_of_their_mean_size": 7.9}, "LDA against r²SCAN+rVV10": {"on_each_member's_sign": {"agree": 2, "disagree": 0}, "on_each_pair's_order": {"agree": 1, "disagree": 0}, "mean_difference": -10.4, "mean_absolute_difference_as_percent_of_the_mean_size": 12.8, "mean_absolute_difference_in_changes_between_members_as_percent_of_their_mean_size": 34.1}}}, {"quantity": "the gap, in eV", "methods_and_checks": ["DFT in VASP at 0 K, in small ordered cells, from structures that the learned potential PET-MAD proposed. Each functional has its own relaxations, but for the hybrids and any G₀W₀, which are on the r²SCAN+rVV10 structures. Of the checks against measurements that bear on such cells, HSE06 passed 1 and missed none, as the members' records say. A doped cell is one arrangement in one shape of cell, either of which can decide the sign of a change."], "members": [{"member": "Nb", "note": "As the cell repeats, its added Mg and Nb atoms form endless sheets of sites under 4 Å apart. Its own record lists a doubt.", "r²SCAN+rVV10": 2.53, "PBEsol": 2.14, "LDA": 2.0, "HSE06": 3.61, "dielectric-dependent hybrid": 3.73}, {"member": "Ta", "note": "As the cell repeats, its added Mg and Ta atoms form endless sheets of sites under 4 Å apart. Its own record lists a doubt.", "r²SCAN+rVV10": 2.59, "PBEsol": 2.2, "LDA": 2.09, "HSE06": 3.69, "dielectric-dependent hybrid": 3.83}], "agreement": {"margin": 0.02, "all methods": {"on_each_member's_sign": {"agree": 2, "disagree": 0}, "on_each_pair's_order": {"agree": 1, "disagree": 0}}, "PBEsol against r²SCAN+rVV10": {"on_each_member's_sign": {"agree": 2, "disagree": 0}, "on_each_pair's_order": {"agree": 1, "disagree": 0}, "mean_difference": -0.39, "mean_absolute_difference_as_percent_of_the_mean_size": 15.2, "mean_absolute_difference_in_changes_between_members_as_percent_of_their_mean_size": 0.0}, "LDA against r²SCAN+rVV10": {"on_each_member's_sign": {"agree": 2, "disagree": 0}, "on_each_pair's_order": {"agree": 1, "disagree": 0}, "mean_difference": -0.515, "mean_absolute_difference_as_percent_of_the_mean_size": 20.1, "mean_absolute_difference_in_changes_between_members_as_percent_of_their_mean_size": 50.0}, "HSE06 against r²SCAN+rVV10": {"on_each_member's_sign": {"agree": 2, "disagree": 0}, "on_each_pair's_order": {"agree": 1, "disagree": 0}, "mean_difference": 1.09, "mean_absolute_difference_as_percent_of_the_mean_size": 42.6, "mean_absolute_difference_in_changes_between_members_as_percent_of_their_mean_size": 33.3}, "dielectric-dependent hybrid against r²SCAN+rVV10": {"on_each_member's_sign": {"agree": 2, "disagree": 0}, "on_each_pair's_order": {"agree": 1, "disagree": 0}, "mean_difference": 1.22, "mean_absolute_difference_as_percent_of_the_mean_size": 47.7, "mean_absolute_difference_in_changes_between_members_as_percent_of_their_mean_size": 66.7}}}]}